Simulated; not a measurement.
{"formula": "LuMgAu2", "space_group": "Fm-3m", "property": "plasma frequency and Fermi velocity", "method": {"name": "r²SCAN", "program": "The DFT code and BoltzTraP2 26.3.1", "known_error": "In our tests on 28 metals, its plasma frequencies missed the measured ones by 13% in the median and were mostly too high, most of all in the magnets Fe and FeSn, at 1.7 and 2.6 times the measured."}, "notes": ["BoltzTraP2 interpolated the bands from 560 irreducible k-points. The sums over the Fermi surface are at 300 K, without spin–orbit coupling. The plasma frequency is Drude's, unscreened. All electrons are taken to have one mean free path λ, which isn't calculated. Correlations that make electrons heavier are left out."], "structure": {"cell": {"a": 6.795}, "sites": [["Lu", "4a", 0, 0, 0], ["Mg", "4b", 0.5, 0.5, 0.5], ["Au", "8c", 0.25, 0.25, 0.25]], "relaxed_in": "r²SCAN", "starting_structure": "a calculated one from the Materials Project"}, "values": {"plasma_frequency_eV": 7.36, "rms_fermi_velocity_1e5_m_per_s": 9.77, "resistivity_times_mean_free_path_1e-16_ohm_m2": 9.13}, "ground_state": {"method": "r²SCAN", "program": "dft", "energy_above_hull_meV_per_atom": 0, "magnetic_order": "none"}, "notes_on_the_results": {"notes": ["On their own k-mesh, these sums have 0.43 states per eV and atom at the Fermi level."]}, "run_times": {"this_property": ["r²SCAN single point with band energies, 7 runs (4 atoms, 8×8×8 k-mesh): from 8 s (bands at 45 k-points) to 21 s (bands at 560 k-points) on 4 vCPUs (Intel Xeon), summing to 94 s.", "BoltzTraP2, band interpolation and Boltzmann transport, 4 runs (4 atoms, 4 bands): from 10 s (104 irreducible k-points) to 21 s (220 irreducible k-points) on 4 vCPUs (Intel Xeon), summing to 57 s.", "Together these used 10 vCPU-minutes."]}}